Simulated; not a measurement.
{"formula": "CeRhSn2", "space_group": "Cmcm", "property": "a calculation that gave no result", "of": {"calculation": "small strains"}, "method": {"name": "small strains, for the crystal as relaxed in r²SCAN", "program": "The DFT code for the ground state"}, "notes": ["The remaining notes are on the crystal's structure and ground state.", "r²SCAN leaves the 4f electron of trivalent Ce at the Fermi level, which can make an insulator a metal. A partly filled 4f shell has several states in r²SCAN, and a calculation can end in one that is up to 0.1 eV per atom above the lowest.", "r²SCAN can give a metal moments that are too large, or that the real one lacks, and can choose the wrong order."], "caution": "The crystal's structure or ground state is in some doubt; see the notes after the results.", "structure": {"cell": {"a": 4.628, "b": 17.093, "c": 9.646}, "sites": [["Ce", "4a", 0, 0, 0], ["Ce", "4c", 0, 0.2052, 0.25], ["Rh", "8f", 0, 0.3532, 0.5046], ["Sn", "4c", 0, 0.4086, 0.25], ["Sn", "4c", 0, 0.5738, 0.25], ["Sn", "8f", 0, 0.198, 0.5889]], "relaxed_in": "r²SCAN", "starting_structure": "a calculated one from the Materials Project"}, "ground_state": {"method": "r²SCAN", "program": "dft", "energy_above_hull_meV_per_atom": 0, "magnetic_order": "antiferromagnetic", "kind_of_order_is_decided_in_this_method": false}, "notes_on_the_results": {"notes": ["A strained cell's electrons did not reach self-consistency.", "The remaining notes are on the crystal's structure and ground state.", "Learned potentials relaxed some other structures of this formula and put them higher, and DFT didn't calculate them, so one may still be lower.", "The magnetic order is undecided, since the lowest states are too close to rank with confidence."]}, "run_times": {"this_calculation": ["r²SCAN relaxation in a fixed cell for the elastic constants, with its SCF unconverged, 12 runs (32 atoms, 5×5×5 k-mesh, spin-polarised): 21 min to 2.6 h each on 16 vCPUs, summing to 12 h.", "r²SCAN relaxation in a fixed cell for the elastic constants, 4 runs (32 atoms, 5×5×5 k-mesh, spin-polarised): from 21 min to 46 min (both of those: 6 steps) on 16 vCPUs, summing to 2.1 h.", "Together these used 221 vCPU-hours."]}}